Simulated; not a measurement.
{"title": "GaF leaving (*P)₂(*PH)GaF, on bare GaP(110) (after 1 HF)", "sort": "desorption of a product", "process": "chemical etching, by neutral molecules or atoms in a vacuum, with no ions, light or solvent", "equation": "(*P)₂(*PH)GaF → the surface without it + GaF(g)", "notation": "A star marks an atom that is bound to the rest of the solid, a dot a dangling bond, and (g) one molecule or atom in the gas.", "surface": "bare GaP(110). The surface had already been through *Ga + *P + HF(g) → *Ga–F + *P–H. Each earlier step gave the lowest such product that a search found, whatever its barrier.", "series": [{"series": "A surface atom desorbs with its end groups (the earlier steps: 1 × HF on one cation; what leaves with it: F)", "what_changes": "the surface and its site", "here": "bare GaP(110); Ga"}, {"series": "A surface atom desorbs with its end groups (the surface: bare GaP(110); the earlier steps: 1 × HX on one Ga; what leaves with it: X; the atom: Ga)", "what_changes": "the halogen X", "here": "F"}], "method": {"slab": "The slab was cut from the bulk crystal, with 5 atomic layers and a bare, relaxed back. The lowest 2 are held. For this record DFT relaxed all but the 24 held atoms of the slab's 62 (Ga₃₀P₃₀HF), in a periodic cell of 11.53 by 10.87 Å at 90° (1.25 nm²) that is 22.5 Å high.", "dft": "Plane-wave PAW DFT, with a cutoff of 570 eV (around which the plane waves fade out), a 2×2 mesh of k-points shifted from Γ by 0.5 and 0.5 of a step, Gaussian smearing of 0.01 eV and a dipole correction. Each gas is one molecule in a box, at the same cutoff. Structures were converged on r²SCAN+rVV10's own forces, to 0.03 eV/Å unless a doubt says otherwise, by our optimiser, in which a learned potential only chooses the next point. Each energy is then a single point with a search for lower electronic states, magnetic ones included. The values in HSE06-D3(BJ), rev-vdW-DF2 and RPBE are such single points on r²SCAN+rVV10's structures, and not those methods' own minima or saddles. RPBE has no dispersion term, so can put a state that dispersion binds, as it does a large adsorbed molecule, far too high.", "search": "Paths were searched with the potential PET-MAD (PET-MAD-S 1.6, learned from r²SCAN without spin), with D3(BJ) added. From 1 choice of reacting atoms it relaxed 95 poses with the bonds half made, tried to climb from 3 of them to saddles, and drove the bonds from 10 other starts, and found 10 paths, repeats included. 3 of the lowest paths were then tried in DFT. The record gives the lowest, preferring those without side reactions. Each saddle has a negative curvature in DFT, and was followed down on both sides. A lower path, or another reaction altogether, may exist. Beside those counts, a second search from 21 new starts, with another learned potential, offered DFT two further paths. The lowest product was also sought by a second search, from new starts.", "zero_point_terms": "They are harmonic, from the vibrations of 13 atoms at and around the reacting bonds, with all the others held."}, "known_errors": ["This sort of step hasn't been checked against measurements. Where 17 saddles from the same search were set against experiments, mostly for small molecules on silicon and metals, r²SCAN+rVV10's energy from the gas was off by 0.38 eV on average (70% of their mean size), and too low in 16.", "In a random 44 steps with a whole barrier, a harder search from another seed moved that by a mean 0.04 eV (3%), and lowered no highest saddle by over 0.05 eV, but in two it found only a barrier 0.3 or 0.5 eV (5 or 48%) higher. Of eight with a partial or stray path, it lowered one by 1.05 eV (75% of those barriers' mean). Of 11 with no barrier, it gave a saddle in one. ", "Energies are electronic ones, extrapolated to no smearing, with no zero-point, thermal or entropy terms and no spin–orbit coupling. They hold for this slab and coverage, and the slab's size wasn't varied for this case.", "A surface that earlier steps prepared may not be in its lowest form. "], "doubts": ["Some of these results are doubtful; see the notes after them."], "reacting_bonds": {"mechanism_searched": "The reacting Ga atom and its F are drawn away from every atom that holds them. They may rest on others before they desorb.", "site_and_mechanism": "directly", "bonds_to_break": ["Ga49–P43", "Ga49–P55", "Ga49–P59"]}, "outcome": "One saddle was found on the path. The group first moves to another site (Ga49–Ga53 and Ga49–P60 formed), so the saddles are those of that move, and not of its leaving.", "values": [{"quantity": "barrier, for a move to another site", "definition": "The energy of the saddle less that of the surface before the step.", "eV": {"r²SCAN+rVV10": 3.17, "HSE06-D3(BJ)": 3.39, "rev-vdW-DF2": 2.7, "RPBE": 2.7}, "agreement": "The slab's 3 methods with dispersion span 0.69 eV, or 22% of r²SCAN+rVV10's value.", "zero_point_term_to_add_eV": {"r²SCAN+rVV10": -0.07}}, {"quantity": "reverse barrier, for a move to another site", "definition": "The energy of the saddle less that of the path's end.", "eV": {"r²SCAN+rVV10": 1.18, "HSE06-D3(BJ)": 1.35, "rev-vdW-DF2": 1.19, "RPBE": 1.27}, "agreement": "The slab's 3 methods with dispersion span 0.17 eV, or 14% of r²SCAN+rVV10's value.", "zero_point_term_to_add_eV": {"r²SCAN+rVV10": -0.03}}, {"quantity": "reaction energy", "definition": "The energy of the products apart less that of the surface before the step. It's negative where the step releases energy. The surface after is the lowest of 2 relaxed forms.", "eV": {"r²SCAN+rVV10": 3.17, "HSE06-D3(BJ)": 3.25, "rev-vdW-DF2": 2.36, "RPBE": 1.9}, "agreement": "The slab's 3 methods with dispersion agree on the sign, and span 0.89 eV, or 28% of r²SCAN+rVV10's value. RPBE, without dispersion, has the same sign as r²SCAN+rVV10.", "zero_point_term_to_add_eV": {"r²SCAN+rVV10": -0.08}}, {"quantity": "reaction energy before anything leaves, for a move to another site", "definition": "The energy of the path's end less that of the surface before the step.", "eV": {"r²SCAN+rVV10": 1.98, "HSE06-D3(BJ)": 2.03, "rev-vdW-DF2": 1.51, "RPBE": 1.43}, "agreement": "The slab's 3 methods with dispersion agree on the sign, and span 0.52 eV, or 26% of r²SCAN+rVV10's value. RPBE, without dispersion, has the same sign as r²SCAN+rVV10.", "zero_point_term_to_add_eV": {"r²SCAN+rVV10": -0.05}}, {"quantity": "desorption energy of what leaves", "definition": "The energy of the products apart less that of the path's end. It includes the surface's relaxation afterwards, and no barrier to it was searched for.", "eV": {"r²SCAN+rVV10": 1.18, "HSE06-D3(BJ)": 1.22, "rev-vdW-DF2": 0.85, "RPBE": 0.47}, "agreement": "The slab's 3 methods with dispersion agree on the sign, and span 0.37 eV, or 31% of r²SCAN+rVV10's value. RPBE, without dispersion, has the same sign as r²SCAN+rVV10.", "zero_point_term_to_add_eV": {"r²SCAN+rVV10": -0.03}}], "notes": ["A separate search over sites and conformers found no product of this equation alone that lies more than 0.05 eV below this path's.", "In rev-vdW-DF2 the atoms' moments differ much from r²SCAN+rVV10's in the saddle.", "RPBE's values are less sure, since the program warned of the saddle (changed spin)."], "states": {"about": "All of these are r²SCAN+rVV10's, unless a key names another method. An atom's number is its place in the cell, and a bonded neighbour is any atom within about 1.3 times the sum of the covalent radii, which at a saddle can be a mere contact. Energies count from the surface before the step, with any arriving gas far away. An imaginary wavenumber is from DFT's curvature along a direction that the optimiser's model gave, so its size is a lower limit. Stiff vibrations are the harmonic ones above 1300 cm⁻¹, of the atoms around the reacting bonds alone. Atoms' moments are Hirshfeld's. A slab's gap and edges are those of the whole thin slab at its k-points, surface states and underside included, so they aren't the material's own. Those points omit Γ, so they can overstate even the slab's gap, and serve only to compare states. Where a molecule has no bound empty level, its LUMO is a state of its box. The dipole is the whole cell's, and is positive where its positive end is on top.", "in_order": [{"state": "the surface before the step", "is": "a minimum", "energy_eV": 0.0, "lengths_Å": {"Ga49–P43": 2.36, "Ga49–P55": 2.43, "Ga49–P59": 2.33}, "stiff_vibrations_per_cm": [2409], "bonded_neighbours_Å": {"P43": "Ga28 2.34, Ga39 2.35, Ga37 2.35, Ga49 2.36", "Ga49": "F61 1.77, P59 2.33, P43 2.36, P55 2.43", "P55": "H62 1.41, Ga51 2.33, Ga40 2.38, Ga49 2.43", "P59": "Ga53 2.29, Ga49 2.33, Ga38 2.35"}, "bader_charges_e": {"P43": -0.91, "Ga49": 1.25, "P55": -0.11, "P59": -0.8}, "gap_eV": {"r²SCAN+rVV10": 1.86, "HSE06-D3(BJ)": 2.29}, "band_edges_from_the_vacuum_eV": {"r²SCAN+rVV10": {"highest_filled": -6.06, "lowest_empty": -4.2}, "HSE06-D3(BJ)": {"highest_filled": -6.3, "lowest_empty": -4.01}}, "dipole_e_Å": -0.14}, {"state": "the path's start", "is": "a minimum", "energy_eV": 0.0, "lengths_Å": {"Ga49–P43": 2.36, "Ga49–P55": 2.43, "Ga49–P59": 2.33}}, {"state": "the saddle", "is": "a saddle", "energy_eV": 3.17, "lengths_Å": {"Ga49–P43": 3.43, "Ga49–P55": 5.17, "Ga49–P59": 2.93}, "imaginary_wavenumber_per_cm": 183, "stiff_vibrations_per_cm": [2324], "bonded_neighbours_Å": {"P43": "Ga37 2.33, Ga28 2.34, Ga39 2.39", "Ga49": "F61 1.75, P60 2.50, P59 2.93", "P55": "H62 1.43, Ga51 2.29, Ga40 2.36", "P59": "Ga53 2.32, Ga38 2.38, Ga49 2.93"}, "bader_charges_e": {"P43": -0.78, "Ga49": 0.99, "P55": 0.0, "P59": -0.55}, "moments_muB": {"cell": -2.0, "P59": -0.71, "Ga49": -0.27, "P43": -0.14, "P60": -0.12}, "gap_eV": {"r²SCAN+rVV10": 0.17, "HSE06-D3(BJ)": 0.52}, "dipole_e_Å": -0.1, "other_bonds_since_the_reactants": "Ga49–P60 formed"}, {"state": "the path's end", "is": "a minimum", "energy_eV": 1.98, "lengths_Å": {"Ga49–P43": 4.6, "Ga49–P55": 6.84, "Ga49–P59": 3.92}, "stiff_vibrations_per_cm": [2336], "bonded_neighbours_Å": {"P43": "P59 2.33, Ga28 2.35, Ga37 2.37, Ga39 2.53", "Ga49": "F61 1.75, Ga53 2.52, P60 2.63", "P55": "H62 1.43, Ga51 2.30, Ga40 2.36", "P59": "P43 2.33, Ga53 2.44, Ga38 2.45"}, "bader_charges_e": {"P43": -0.66, "Ga49": 0.88, "P55": -0.02, "P59": -0.42}, "gap_eV": {"r²SCAN+rVV10": 1.56, "HSE06-D3(BJ)": 2.02}, "dipole_e_Å": -0.21, "other_bonds_since_the_reactants": "P43–P59, Ga49–Ga53 and Ga49–P60 formed"}, {"state": "the surface after the step", "is": "a minimum", "stiff_vibrations_per_cm": [2338], "bonded_neighbours_Å": {"P43": "P59 2.34, Ga28 2.35, Ga37 2.37, Ga39 2.55", "P55": "H62 1.43, Ga51 2.29, Ga40 2.36", "P59": "P43 2.34, Ga53 2.35, Ga38 2.48"}, "bader_charges_e": {"P43": -0.65, "P55": -0.03, "P59": -0.41}, "gap_eV": {"r²SCAN+rVV10": 1.66, "HSE06-D3(BJ)": 2.12}, "band_edges_from_the_vacuum_eV": {"r²SCAN+rVV10": {"highest_filled": -5.77, "lowest_empty": -4.12}, "HSE06-D3(BJ)": {"highest_filled": -6.0, "lowest_empty": -3.89}}, "dipole_e_Å": 0.05, "other_bonds_since_the_reactants": "P43–P59 formed"}, {"state": "the leaving gas", "is": "a molecule of GaF", "bonded_neighbours_Å": {"Ga49": "F61 1.78"}, "bader_charges_e": {"Ga49": 0.76}, "homo_lumo_gap_eV": {"r²SCAN+rVV10": 5.24, "HSE06-D3(BJ)": 5.77}}]}, "structures": {"about": "Positions in Å of the reacting groups and the atoms that hold them, with the vacuum along +z. The minima and saddles are r²SCAN+rVV10's. The slab is periodic in its plane, so two bonded atoms may be printed a cell apart.", "the path's start": "Ga28 3.83 10.86 10.06; Ga37 1.94 8.13 12.04; Ga38 1.93 13.53 12.06; Ga39 5.73 8.14 12.06; Ga40 5.76 13.62 11.93; P43 3.83 9.52 11.98; Ga49 3.66 10.91 13.88; Ga51 7.84 11.17 13.48; Ga53 0.03 11.26 13.53; P55 5.75 12.15 13.80; P59 1.91 12.42 14.13; P60 1.91 6.95 14.10; F61 3.84 9.85 15.29; H62 5.90 13.03 14.90", "the saddle": "Ga28 3.84 10.84 10.11; Ga37 1.96 8.22 11.80; Ga38 2.01 13.45 12.01; Ga39 5.65 8.26 12.08; Ga40 5.82 13.52 12.06; P43 3.74 9.69 12.14; Ga49 1.70 9.24 14.87; Ga51 7.85 11.26 13.52; Ga53 0.11 11.05 13.57; P55 5.83 12.23 14.02; P59 2.24 11.93 13.84; P60 1.92 6.96 13.87; F61 2.86 9.32 16.19; H62 6.46 13.28 14.76", "the path's end": "Ga28 3.82 10.89 10.03; Ga37 1.86 8.16 11.86; Ga38 2.13 13.27 12.05; Ga39 5.63 8.38 12.19; Ga40 5.89 13.54 12.09; P43 3.54 9.80 12.10; Ga49 0.31 8.67 15.18; Ga51 8.05 11.28 13.55; Ga53 0.27 10.72 13.70; P55 6.03 12.25 14.05; P59 2.61 11.39 13.53; P60 1.86 6.94 13.94; F61 0.24 7.98 16.79; H62 6.63 13.33 14.77"}, "notes_on_the_results": {"doubts": ["The total spin changes between the path's start and the saddle. The crossing between the spin states wasn't calculated, and may lie higher or slow the step.", "The total spin changes between the saddle and the path's end. The crossing between the spin states wasn't calculated, and may lie higher or slow the step.", "The single point of the saddle has a force of 0.23 eV/Å, where the run that made its structure had 0.01.", "The program warned of the electronic state or energy of the saddle (changed spin, uncompensated moments)."]}, "run_times": ["search for the lowest product with the learned potential PET-MAD and D3(BJ), 2 runs (62 atoms): 95 to 105 s each on 16 vCPUs (AMD EPYC, Intel Xeon).", "r²SCAN+rVV10 relaxation, with the learned potential PET-MAD choosing the steps, 8 runs (60 to 62 atoms): 43 to 136 s each on 16 vCPUs (AMD EPYC, Intel Xeon).", "r²SCAN+rVV10 single point, with a search for lower electronic states, 12 runs (60 to 62 atoms): 66 to 684 s each on 16 vCPUs (AMD EPYC, Intel Xeon).", "r²SCAN+rVV10 relaxation of a molecule in the DFT code, with the learned potential PET-MAD choosing the steps, 2 runs (2 atoms): 11 to 16 s each on 8 vCPUs (AMD EPYC, Intel Xeon).", "r²SCAN+rVV10 single point of a molecule in the DFT code, with a search for lower electronic states, 2 runs (2 atoms): 17 to 52 s each on 8 vCPUs (AMD EPYC, Intel Xeon).", "relaxations with the learned potential PET-MAD and D3(BJ) (62 atoms): 49 s on 8 vCPUs (Intel Xeon).", "search for the step's paths with the learned potential PET-MAD and D3(BJ) (62 atoms): 635 s on 16 vCPUs (AMD EPYC).", "starts for a second search with the learned potential PET-MAD and D3(BJ) (62 atoms): 77 s on 8 vCPUs (Intel Xeon).", "searches for saddles and their ends with a learned potential, and not DFT (62 atoms): 61 s on one shared H100.", "single points on a second search's paths with the learned potential PET-MAD and D3(BJ) (62 atoms): 38 s on 4 vCPUs (AMD EPYC).", "r²SCAN+rVV10 search for saddles and their ends in the DFT code, with the learned potential PET-MAD choosing the steps (62 atoms): 3,820 s on 16 vCPUs (Intel Xeon).", "first guesses at the step's saddles with the learned potential PET-MAD and D3(BJ) (62 atoms): 127 s on 16 vCPUs (AMD EPYC).", "relaxations with a learned potential, and not DFT (60 atoms): 5 s on one shared H100.", "checks of the proposed structures with the learned potential PET-MAD and D3(BJ) (62 atoms): 20 s on 8 vCPUs (Intel Xeon).", "rev-vdW-DF2 single point of a molecule in the DFT code, with a search for lower electronic states (2 atoms): 36 s on 8 vCPUs (Intel Xeon).", "RPBE single point of a molecule in the DFT code, with a search for lower electronic states (2 atoms): 10 s on 8 vCPUs (AMD EPYC).", "HSE06-D3(BJ) single point of a molecule in the DFT code, with a search for lower electronic states (2 atoms): 17 s on 8 vCPUs (AMD EPYC).", "rev-vdW-DF2 single point, with a search for lower electronic states (62 atoms): 54 s on 16 vCPUs (AMD EPYC).", "RPBE single point, with a search for lower electronic states (62 atoms): 137 s on 16 vCPUs (Intel Xeon).", "HSE06-D3(BJ) single point, with a search for lower electronic states (62 atoms): 20 s on one H100.", "rev-vdW-DF2 single points on 3 structures in the DFT code, with a search for lower electronic states (62 atoms): 354 s on 16 vCPUs (Intel Xeon).", "RPBE single points on 3 structures in the DFT code, with a search for lower electronic states (62 atoms): 638 s on 16 vCPUs (Intel Xeon).", "HSE06-D3(BJ) single points on 3 structures in the DFT code, with a search for lower electronic states (62 atoms): 67 s on one H100.", "r²SCAN+rVV10 force constants by finite differences in the DFT code, 4 runs (60 to 62 atoms): 657 to 4,705 s each on 16 vCPUs (AMD EPYC, Intel Xeon).", "r²SCAN+rVV10 force constants by finite differences in the DFT code (2 atoms): 87 s on 8 vCPUs (Intel Xeon)."]}